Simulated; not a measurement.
{"formula": "Cs3YAc2Se6", "space_group": "C2/m", "property": "Bader charges", "method": {"name": "r²SCAN+rVV10, with Bader's analysis of the density", "program": "our DFT code", "known_error": "In our tests on over 100 crystals, our DFT code's and VASP's mean charges of an element differed by 0.01 e in the median, and by about 0.3 e at most, in perchlorates, where our DFT code's match a calculation with all the electrons."}, "notes": ["A Bader charge is not an oxidation state: in a salt it's usually smaller, and in an alloy it also counts how the atoms share the space.", "Our own script averages the atoms' charges, and gives any maximum of the density on a bond between two like atoms of a non-metal or metalloid to those atoms.", "The values leave out spin–orbit coupling.", "The remaining notes are on the crystal's structure and ground state.", "The gap in r²SCAN+rVV10 is typically 20 to 30% too narrow, by our tests.", "With spin–orbit coupling a gap in r²SCAN+rVV10 is usually too narrow, so it needn't be nearer the real one than the gap without."], "structure": {"cell": {"a": 7.745, "b": 13.41, "c": 8.732, "beta": 107.22}, "sites": [["Cs", "2a", 0, 0, 0], ["Cs", "4g", 0, 0.3299, 0], ["Y", "2d", 0, 0.5, 0.5], ["Ac", "4h", 0, 0.1663, 0.5], ["Se", "4i", 0.2511, 0, 0.6957], ["Se", "8j", 0.2218, 0.3428, 0.6939]], "relaxed_in": "r²SCAN+rVV10", "starting_structure": "a calculated one from the Alexandria database"}, "values": {"mean_charges_e": {"Cs": 0.78, "Y": 1.99, "Ac": 2.0, "Se": -1.39}, "mean_basin_volumes_Å3": {"Cs": 39.4, "Y": 15.9, "Ac": 26.2, "Se": 41.1}}, "ground_state": {"method": "r²SCAN+rVV10", "program": "our DFT code", "energy_above_hull_meV_per_atom": 13, "magnetic_order": "none"}, "run_times": {"this_property": ["Our DFT code, r²SCAN+rVV10 single point with Bader charges (12 atoms, 100 k-points): 25 s on 16 vCPUs (Intel Xeon)."]}}